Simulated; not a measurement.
{"formula": "CsSnI3", "space_group": "Pnma", "property": "infrared spectrum", "method": {"name": "r²SCAN+rVV10, from the harmonic vibrations at Γ and the Born charges, with the response to a field in r²SCAN", "program": "dft", "known_error": "In our tests of r²SCAN on 200 measured infrared and Raman lines of 41 crystals, half of the frequencies were within 1.6% and nine in ten within 7%, soft ones worst, but no intensity was compared with a measurement."}, "notes": ["By symmetry, the optical modes are 10Ag + 5B1g + 10B2g + 5B3g, seen in Raman spectra alone; 9B1u + 4B2u + 9B3u, seen in infrared spectra alone; and 5Au, seen in neither.", "Only a few kinds of bond are examined in naming a mode's motion, so it may also stretch others.", "The lines are at their harmonic, transverse frequencies. Stability away from Γ wasn't calculated. Intensities are areas, averaged over directions and for a mole of the formula as it's written. A relative one has the largest as 100, and is null where symmetry forbids the line. Brackets give the direction of the field that is absorbed. Only the main shares of the kinetic energy are given.", "The values leave out spin–orbit coupling.", "The remaining notes are on the crystal's structure and ground state.", "The gap of a halide in r²SCAN+rVV10 is typically 25 to 35% too narrow, by our tests.", "With spin–orbit coupling a gap in r²SCAN+rVV10 is usually too narrow, so it needn't be nearer the real one than the gap without."], "caution": "The crystal's structure or ground state is in some doubt; see the notes after the results.", "structure": {"cell": {"a": 10.393, "b": 4.711, "c": 17.707}, "sites": [["Cs", "4c", 0.0856, 0.25, 0.1694], ["Sn", "4c", 0.3442, 0.25, 0.9383], ["I", "4c", 0.204, 0.25, 0.791], ["I", "4c", 0.3349, 0.25, 0.4993], ["I", "4c", 0.4678, 0.25, 0.1183]], "relaxed_in": "r²SCAN+rVV10", "starting_structure": "a measured one from the Crystallography Open Database"}, "values": {"infrared_active_lines": 22, "strongest_line_cm-1": 43, "its_intensity_km_per_mol": 228, "total_intensity_km_per_mol": 585, "highest_polar_longitudinal_frequency_cm-1": 143, "lines": [{"frequency_cm-1": 21, "symmetry": "B1u (∥ c)", "relative_intensity": 0, "raman_active": false, "kinetic_energy": "I 66%, Sn 27%"}, {"frequency_cm-1": 22, "symmetry": "Ag", "relative_intensity": null, "raman_active": true, "kinetic_energy": "I 51%, Cs 38%"}, {"frequency_cm-1": 23, "symmetry": "Au", "relative_intensity": null, "raman_active": false, "kinetic_energy": "I 58%, Sn 39%"}, {"frequency_cm-1": 27, "symmetry": "B1g", "relative_intensity": null, "raman_active": true, "kinetic_energy": "I 47%, Cs 36%, Sn 18%"}, {"frequency_cm-1": 32, "symmetry": "B3g", "relative_intensity": null, "raman_active": true, "kinetic_energy": "Sn 63%, I 33%"}, {"frequency_cm-1": 32, "symmetry": "Ag", "relative_intensity": null, "raman_active": true, "kinetic_energy": "I 62%, Cs 24%"}, {"frequency_cm-1": 33, "symmetry": "B1g", "relative_intensity": null, "raman_active": true, "kinetic_energy": "Sn 40%, I 39%, Cs 22%"}, {"frequency_cm-1": 34, "symmetry": "B3u (∥ a)", "relative_intensity": 0, "raman_active": false, "kinetic_energy": "I 66%, Sn 17%, Cs 16%"}, {"frequency_cm-1": 34, "symmetry": "B2g", "relative_intensity": null, "raman_active": true, "kinetic_energy": "I 63%, Sn 25%"}, {"frequency_cm-1": 36, "symmetry": "B2u (∥ b)", "relative_intensity": 16, "raman_active": false, "kinetic_energy": "Sn 46%, Cs 33%, I 22%"}, {"frequency_cm-1": 37, "symmetry": "Au", "relative_intensity": null, "raman_active": false, "kinetic_energy": "Sn 47%, I 38%", "motion": "stretches Sn–I"}, {"frequency_cm-1": 37, "symmetry": "B3u (∥ a)", "relative_intensity": 1, "raman_active": false, "kinetic_energy": "I 68%, Sn 18%"}, {"frequency_cm-1": 37, "symmetry": "B1u (∥ c)", "relative_intensity": 3, "raman_active": false, "kinetic_energy": "I 75%, Cs 18%"}, {"frequency_cm-1": 39, "symmetry": "B2g", "relative_intensity": null, "raman_active": true, "kinetic_energy": "I 58%, Sn 29%"}, {"frequency_cm-1": 39, "symmetry": "Ag", "relative_intensity": null, "raman_active": true, "kinetic_energy": "I 66%, Sn 20%"}, {"frequency_cm-1": 39, "symmetry": "B3u (∥ a)", "relative_intensity": 0, "raman_active": false, "kinetic_energy": "Cs 49%, I 46%"}, {"frequency_cm-1": 43, "symmetry": "B2u (∥ b)", "relative_intensity": 100, "raman_active": false, "kinetic_energy": "I 64%, Sn 33%", "motion": "stretches Sn–I"}, {"frequency_cm-1": 44, "symmetry": "B3g", "relative_intensity": null, "raman_active": true, "kinetic_energy": "I 51%, Cs 29%, Sn 20%", "motion": "stretches Sn–I"}, {"frequency_cm-1": 46, "symmetry": "B2g", "relative_intensity": null, "raman_active": true, "kinetic_energy": "I 55%, Cs 44%"}, {"frequency_cm-1": 49, "symmetry": "B3g", "relative_intensity": null, "raman_active": true, "kinetic_energy": "Cs 61%, I 39%"}, {"frequency_cm-1": 49, "symmetry": "B1g", "relative_intensity": null, "raman_active": true, "kinetic_energy": "I 59%, Sn 41%", "motion": "stretches Sn–I"}, {"frequency_cm-1": 50, "symmetry": "Au", "relative_intensity": null, "raman_active": false, "kinetic_energy": "Cs 80%, I 19%"}, {"frequency_cm-1": 51, "symmetry": "Ag", "relative_intensity": null, "raman_active": true, "kinetic_energy": "I 60%, Cs 32%"}, {"frequency_cm-1": 52, "symmetry": "B2g", "relative_intensity": null, "raman_active": true, "kinetic_energy": "I 74%, Cs 23%"}, {"frequency_cm-1": 53, "symmetry": "Au", "relative_intensity": null, "raman_active": false, "kinetic_energy": "I 87%"}, {"frequency_cm-1": 55, "symmetry": "B3g", "relative_intensity": null, "raman_active": true, "kinetic_energy": "I 80%, Sn 16%"}, {"frequency_cm-1": 55, "symmetry": "Ag", "relative_intensity": null, "raman_active": true, "kinetic_energy": "I 89%"}, {"frequency_cm-1": 55, "symmetry": "B1u (∥ c)", "relative_intensity": 0, "raman_active": false, "kinetic_energy": "Cs 77%, I 21%"}, {"frequency_cm-1": 57, "symmetry": "B2g", "relative_intensity": null, "raman_active": true, "kinetic_energy": "I 83%, Sn 15%"}, {"frequency_cm-1": 63, "symmetry": "B2g", "relative_intensity": null, "raman_active": true, "kinetic_energy": "Cs 59%, I 35%"}, {"frequency_cm-1": 64, "symmetry": "B2u (∥ b)", "relative_intensity": 15, "raman_active": false, "kinetic_energy": "I 57%, Cs 40%"}, {"frequency_cm-1": 64, "symmetry": "B1u (∥ c)", "relative_intensity": 3, "raman_active": false, "kinetic_energy": "I 82%, Cs 16%"}, {"frequency_cm-1": 65, "symmetry": "B1g", "relative_intensity": null, "raman_active": true, "kinetic_energy": "I 59%, Cs 40%"}, {"frequency_cm-1": 65, "symmetry": "B3u (∥ a)", "relative_intensity": 7, "raman_active": false, "kinetic_energy": "Cs 57%, I 42%"}, {"frequency_cm-1": 66, "symmetry": "Ag", "relative_intensity": null, "raman_active": true, "kinetic_energy": "Cs 47%, I 37%, Sn 15%"}, {"frequency_cm-1": 68, "symmetry": "B1u (∥ c)", "relative_intensity": 5, "raman_active": false, "kinetic_energy": "I 52%, Cs 46%"}, {"frequency_cm-1": 71, "symmetry": "B2g", "relative_intensity": null, "raman_active": true, "kinetic_energy": "I 59%, Cs 37%"}, {"frequency_cm-1": 73, "symmetry": "Ag", "relative_intensity": null, "raman_active": true, "kinetic_energy": "I 58%, Cs 42%"}, {"frequency_cm-1": 74, "symmetry": "B3u (∥ a)", "relative_intensity": 7, "raman_active": false, "kinetic_energy": "I 84%", "motion": "stretches Sn–I"}, {"frequency_cm-1": 74, "symmetry": "B3u (∥ a)", "relative_intensity": 0, "raman_active": false, "kinetic_energy": "I 66%, Cs 32%"}, {"frequency_cm-1": 78, "symmetry": "Au", "relative_intensity": null, "raman_active": false, "kinetic_energy": "I 98%", "motion": "stretches Sn–I"}, {"frequency_cm-1": 78, "symmetry": "B2u (∥ b)", "relative_intensity": 0, "raman_active": false, "kinetic_energy": "I 97%"}, {"frequency_cm-1": 78, "symmetry": "B1u (∥ c)", "relative_intensity": 6, "raman_active": false, "kinetic_energy": "I 71%, Sn 17%", "motion": "stretches Sn–I"}, {"frequency_cm-1": 80, "symmetry": "B1g", "relative_intensity": null, "raman_active": true, "kinetic_energy": "I 97%", "motion": "stretches Sn–I"}, {"frequency_cm-1": 80, "symmetry": "B3g", "relative_intensity": null, "raman_active": true, "kinetic_energy": "I 97%", "motion": "stretches Sn–I"}, {"frequency_cm-1": 86, "symmetry": "B1u (∥ c)", "relative_intensity": 2, "raman_active": false, "kinetic_energy": "I 98%"}, {"frequency_cm-1": 88, "symmetry": "B3u (∥ a)", "relative_intensity": 0, "raman_active": false, "kinetic_energy": "I 93%"}, {"frequency_cm-1": 89, "symmetry": "Ag", "relative_intensity": null, "raman_active": true, "kinetic_energy": "I 93%"}, {"frequency_cm-1": 91, "symmetry": "B2g", "relative_intensity": null, "raman_active": true, "kinetic_energy": "I 93%"}, {"frequency_cm-1": 107, "symmetry": "B3u (∥ a)", "relative_intensity": 41, "raman_active": false, "kinetic_energy": "Sn 63%, I 37%", "motion": "stretches Sn–I"}, {"frequency_cm-1": 114, "symmetry": "Ag", "relative_intensity": null, "raman_active": true, "kinetic_energy": "Sn 58%, I 41%", "motion": "stretches Sn–I"}, {"frequency_cm-1": 114, "symmetry": "B2g", "relative_intensity": null, "raman_active": true, "kinetic_energy": "Sn 58%, I 39%", "motion": "stretches Sn–I"}, {"frequency_cm-1": 116, "symmetry": "B1u (∥ c)", "relative_intensity": 2, "raman_active": false, "kinetic_energy": "Sn 56%, I 42%", "motion": "stretches Sn–I"}, {"frequency_cm-1": 120, "symmetry": "B1u (∥ c)", "relative_intensity": 44, "raman_active": false, "kinetic_energy": "Sn 66%, I 34%", "motion": "stretches Sn–I"}, {"frequency_cm-1": 127, "symmetry": "Ag", "relative_intensity": null, "raman_active": true, "kinetic_energy": "Sn 57%, I 43%", "motion": "stretches Sn–I"}, {"frequency_cm-1": 137, "symmetry": "B2g", "relative_intensity": null, "raman_active": true, "kinetic_energy": "Sn 57%, I 42%", "motion": "stretches Sn–I"}, {"frequency_cm-1": 141, "symmetry": "B3u (∥ a)", "relative_intensity": 0, "raman_active": false, "kinetic_energy": "Sn 63%, I 37%", "motion": "stretches Sn–I"}]}, "ground_state": {"method": "r²SCAN+rVV10", "program": "dft", "energy_above_hull_meV_per_atom": 0, "magnetic_order": "none"}, "notes_on_the_results": {"notes": ["The Born charges, as means over directions and each element's atoms, are 1.40 for Cs, 3.47 for Sn and −1.62 for I. A line's dipole needn't follow from the mean Born charges, since their principal values run from 2.34 to 4.77 for Sn and from −2.77 to −0.66 for I.", "The remaining notes are on the crystal's structure and ground state.", "The ground state's band edges weren't searched for again with spin–orbit coupling, so its gap with that may be too wide."]}, "run_times": {"this_property": ["r²SCAN+rVV10 finite-difference Γ-point phonons with their ground state (20 atoms, 20 k-points): 1.9 min on 16 vCPUs (AMD EPYC).", "r²SCAN DFPT permittivity and Born charges with their ground state (20 atoms, 20 k-points, further k-points of its own for the field's response): 2.2 min on 16 vCPUs (Intel Xeon).", "Together these used 67 vCPU-minutes."]}}